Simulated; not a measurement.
{"formula": "Sc2N", "space_group": "R-3m", "property": "optical response and colour of a metal", "method": {"name": "r²SCAN", "program": "dft", "known_error": "In our tests on 21 metals, its reflectance near 633 nm missed the measured one by 4 percentage points in the median, but by 19 to 28 in copper, TiN and AuAl₂, and in an earlier test by 38 in VN."}, "notes": ["The spectrum is that of independent particles, without local fields or spin–orbit coupling. The free electrons' damping isn't calculated, but taken as 0.1 eV. The transitions between bands are smeared by 0.1 eV, and their lifetimes, which would smooth peaks and dips, are left out.", "A reflectance is a flat surface's at normal incidence, and the colour is that of its mirror reflection in daylight. They and ε are means over polarisations. The film is free-standing and has that mean ε, and the sunlight is AM1.5G. The sphere is far smaller than the wavelength, and a value for a range is a mean over photon energy.", "The lowest plasmon is taken as the first energy at which ε₁ rises through zero with an ε₂ under 2, or under 5 if that zero is sharp. The strongest peak of energy loss can lie far higher. Over 8 eV ε₁ often grazes zero, so the plasmon can be many eV wide, and another zero could have counted. Its energy hasn't been tested against measurement."], "structure": {"cell": {"a": 3.22, "c": 16.001}, "sites": [["Sc", "6c", 0, 0, 0.2572], ["N", "3a", 0, 0, 0]], "relaxed_in": "r²SCAN", "starting_structure": "a calculated one, made by putting other elements into a structure from the Materials Project or the Crystallography Open Database and relaxing it with the learned potential PET-OMat"}, "values": {"unscreened_plasma_energy_of_free_electrons_eV": 3.53, "least_unscreened_plasma_energy_over_polarisations_eV": 2.03, "polarisation_of_plasmon_and_onset": "across c", "lowest_plasmon_eV": 12.59, "interband_onset_eV": null, "reflectance_percent": {"450 nm": 26, "550 nm": 41, "633 nm": 48, "650 nm": 49}, "permittivity_at_633_nm": {"ε1": 0.87, "ε2": 7.6}, "interband_ε2": {"0.5 eV": 17, "0.75 eV": 20, "1 eV": 14, "1.25 eV": 19, "1.5 eV": 14, "2 eV": 7.5, "3 eV": 5.5, "5 eV": 6.1}, "colour_CIELAB": {"L*": 70, "a*": 2, "b*": 20, "C*": 20}, "sunlight_absorbed_by_an_opaque_piece_percent": 53, "daylight_through_a_10_nm_film_percent": 47, "width_of_hyperbolic_range_eV": 0.0, "absorption_of_a_small_sphere_in_water_um2_per_um3": {"400 to 700 nm": 27, "700 to 1350 nm": 7.9}, "mean_interband_ε2_from_800_to_2500_nm": 18}, "ground_state": {"method": "r²SCAN", "program": "dft", "energy_above_hull_meV_per_atom": 49, "magnetic_order": "none"}, "notes_on_the_results": {"notes": ["The free electrons' plasma energy is 3.53 eV (4.1 across c and 2.0 along c). The plasmon is given for light polarised across c, where the crystal conducts best. That polarisation's ε₁ first rises through zero at 2.45 eV, but with an ε₂ of 3.2 that is too damped to count as a plasmon. With such a loss a zero counts only if its width is under a fifth of its energy, and this one's width is 0.74 eV. The lowest zero that is sharp, or has little loss, is the plasmon at 12.59 eV.", "Up to 8 eV, the mean ε₂ of the transitions between bands has local peaks of 23 at 0.6 eV, 19 at 1.3 eV and 8.0 at 5.8 eV. For light polarised across c, the ε₂ of the transitions between bands is already over 1 at 0.3 eV, the lowest energy that is looked at, so no onset is given. A clear window, in which it stays under 1 just above the plasmon, is looked for only where the plasmon lies under 5 eV.", "At 633 nm, by axis, ε is −3.9 + 5.9i across c and 10 + 11i along c. Depending on the polarisation, it reflects 52% across c and 39% along c, a contrast of 13 points.", "Between 0.5 and 5 eV, a small sphere of it in water absorbs with its most prominent peak at 2.25 eV, where its cross-section for each volume is 35 μm² per μm³ and ε is −1.6 + 4.1i for the polarisation that absorbs most. The sphere's plasmon needs ε₁ near −3.5 and a small ε₂.", "From 0.41 eV to 2.44 eV, ε₁ is negative for one polarisation and positive for another, and that is the widest of several such stretches. But to count as hyperbolic it has to be larger in size than ε₂ in both, and no such range is 0.05 eV wide. Within that stretch it comes nearest at 0.49 eV, where ε is −29 + 34i across c and 7.9 + 9.1i along c."]}, "run_times": {"this_property": ["r²SCAN single point with independent-particle optics (3 atoms, 1,323 k-points, 40 bands, k·p interpolation between the k-points): 20 s on 4 vCPUs (AMD EPYC)."]}}